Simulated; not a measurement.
{"formula": "BaVAs2O8", "space_group": "P2_1/c", "property": "phonon spectrum", "method": {"name": "harmonic phonons by finite displacements in r²SCAN+U", "program": "The DFT code for the forces and phonopy 4.13 for the interpolation, with our own scripts for the force constants and sums", "known_error": "In our tests of r²SCAN on magnetic insulators, mostly with a U, the highest optical frequency at Γ, without any longitudinal shift, was typically 1% from the measured one and at worst 35% (17 crystals), and the entropy, which lacks the spins' part, up to 22% too low (4)."}, "notes": ["The force constants are from frozen waves at 8 distinct wavevectors, on a superlattice that is at least 13 Å across.", "The LO–TO splitting is from Born charges and ε∞ found by perturbation theory with PBEsol+U, on the crystal as relaxed in PBEsol+U, with a U of 2.4 eV on V, so the longitudinal modes and the highest frequency are less sure than the rest.", "The sums over the modes are given whether or not the crystal survives to each temperature, and leave out anharmonicity, thermal expansion and the spins' part.", "An instability between the calculated wavevectors could be missed, as could a weak one to a uniform strain.", "The Debye temperature is that of a Debye spectrum with the same mean frequency, and can lie far from the usual one, which rests on the sound waves.", "The dispersion's lines are in the reciprocal axes of the conventional cell, and run from Γ up to the wave that doubles the primitive cell. A point with * is interpolated, which is least sure for the lowest branches, and can make a real mode imaginary. At ζ = 0 the longitudinal modes have their shift for that direction. Only the lowest and the highest modes are listed, and … stands for the rest.", "Wavevectors q are in the reciprocal axes of the conventional cell.", "The remaining notes are on the crystal's structure and ground state.", "A real form can lie above another if it is made at high pressure or temperature. DFT can also misrank two forms, as r²SCAN puts rutile above anatase, and hcp Co above bcc.", "r²SCAN+U can choose the wrong magnetic order, or give one to a crystal that really has none.", "A U can give moments to a compound with one d electron that really has none, as it does the metal SrVO₃, and VO₂, whose ions really pair."], "caution": "The crystal's structure or ground state is in some doubt; see the notes after the results.", "structure": {"cell": {"a": 7.58, "b": 14.676, "c": 6.781, "beta": 115.24}, "sites": [["Ba", "4e", 0.1794, 0.1222, 0.2132], ["V", "4e", 0.4807, 0.6498, 0.7006], ["As", "4e", 0.1678, 0.6814, 0.8984], ["As", "4e", 0.279, 0.5368, 0.2777], ["O", "4e", 0.0436, 0.1962, 0.8105], ["O", "4e", 0.1138, 0.6093, 0.076], ["O", "4e", 0.1511, 0.5124, 0.4169], ["O", "4e", 0.242, 0.7176, 0.5232], ["O", "4e", 0.3562, 0.6213, 0.8892], ["O", "4e", 0.3445, 0.0442, 0.6467], ["O", "4e", 0.3666, 0.2295, 0.6816], ["O", "4e", 0.4808, 0.5987, 0.43]], "relaxed_in": "r²SCAN+U (U = 1 eV on V)", "starting_structure": "a measured one from the Crystallography Open Database"}, "values": {"has_imaginary_modes": false, "highest_frequency_cm-1": 1048, "optical_frequencies_at_gamma_cm-1": [47, 47, 50, 53, 62, 62, 62, 66, 70, 79, 80, 82, 83, 84, 94, 96, 99, 103, 103, 109, 110, 111, 111, 113, 116, 119, 123, 125, 132, 145, 146, 149, 156, 160, 162, 165, 167, 169, 182, 182, 186, 204, 210, 210, 213, 214, 218, 222, 226, 235, 237, 237, 242, 248, 252, 252, 253, 257, 259, 267, 268, 273, 281, 285, 285, 294, 295, 295, 296, 302, 304, 306, 309, 326, 332, 338, 341, 342, 345, 347, 355, 367, 370, 371, 379, 394, 395, 410, 412, 437, 438, 442, 449, 450, 463, 470, 472, 506, 507, 510, 515, 529, 530, 542, 546, 572, 573, 580, 580, 736, 738, 741, 743, 784, 792, 793, 800, 800, 814, 815, 824, 840, 840, 846, 859, 871, 872, 878, 886, 889, 889, 894, 896, 917, 917, 921, 922, 1027, 1032, 1032, 1048], "frequencies_at_zone_boundary_cm-1": {"q = (0, 1/2, 0)": [23, 23, 32, 32, 49, 49, 52, 52, 64, 64, 69, 69, 76, 76, 86, 86, 92, 92, 98, 98, 103, 103, 107, 107, 112, 112, 116, 116, 122, 122, 130, 130, 146, 146, 149, 149, 162, 162, 169, 169, 175, 175, 183, 183, 207, 207, 210, 210, 216, 216, 226, 226, 235, 235, 244, 244, 248, 248, 253, 253, 256, 256, 268, 268, 279, 279, 284, 284, 295, 295, 300, 300, 300, 300, 314, 314, 335, 335, 340, 340, 345, 345, 362, 362, 370, 370, 376, 376, 396, 396, 411, 411, 437, 437, 445, 445, 455, 455, 477, 477, 508, 508, 516, 516, 530, 530, 544, 544, 573, 573, 580, 580, 737, 737, 743, 743, 792, 792, 800, 800, 812, 812, 827, 827, 842, 842, 863, 863, 872, 872, 884, 884, 889, 889, 895, 895, 917, 917, 922, 922, 1032, 1032, 1048, 1048], "q = (0, 0, 1/2)": [34, 34, 46, 46, 51, 51, 61, 61, 67, 67, 74, 74, 77, 77, 83, 83, 85, 85, 92, 92, 104, 104, 109, 109, 110, 110, 113, 113, 121, 121, 129, 129, 141, 141, 152, 152, 156, 156, 167, 167, 180, 180, 196, 196, 201, 201, 209, 209, 211, 211, 219, 219, 225, 225, 243, 243, 250, 250, 257, 257, 268, 268, 272, 272, 281, 281, 290, 290, 299, 299, 308, 308, 316, 316, 320, 320, 330, 330, 334, 334, 339, 339, 345, 345, 350, 350, 370, 370, 392, 392, 406, 406, 437, 437, 448, 448, 456, 456, 484, 484, 496, 496, 508, 508, 522, 522, 543, 543, 591, 591, 594, 594, 744, 744, 766, 766, 782, 782, 788, 788, 803, 803, 822, 822, 840, 840, 844, 844, 877, 877, 883, 883, 894, 894, 902, 902, 925, 925, 931, 931, 1028, 1028, 1033, 1033], "q = (1/2, 0, 0)": [40, 45, 48, 52, 52, 59, 61, 66, 66, 70, 72, 74, 77, 78, 79, 87, 88, 88, 96, 97, 98, 110, 114, 115, 116, 117, 118, 119, 120, 126, 131, 140, 140, 149, 153, 158, 158, 159, 167, 170, 171, 178, 179, 182, 199, 199, 199, 200, 209, 212, 218, 226, 234, 235, 238, 244, 252, 254, 255, 259, 262, 262, 263, 267, 278, 280, 282, 284, 292, 297, 298, 300, 303, 305, 310, 320, 325, 332, 335, 337, 346, 346, 347, 358, 358, 369, 370, 375, 387, 398, 406, 413, 438, 439, 444, 448, 454, 465, 478, 486, 499, 505, 509, 509, 534, 536, 539, 539, 573, 575, 587, 589, 736, 738, 742, 743, 785, 787, 791, 799, 804, 814, 818, 828, 838, 838, 840, 843, 873, 876, 877, 889, 892, 895, 896, 904, 920, 921, 940, 947, 1025, 1036, 1037, 1043], "q = (0, 1/2, 1/2)": [44, 44, 45, 45, 48, 48, 58, 58, 69, 69, 69, 69, 76, 76, 81, 81, 88, 88, 100, 100, 101, 101, 105, 105, 111, 111, 119, 119, 119, 119, 129, 129, 141, 141, 152, 152, 152, 152, 171, 171, 177, 177, 196, 196, 204, 204, 206, 206, 211, 211, 217, 217, 229, 229, 241, 241, 253, 253, 254, 254, 268, 268, 272, 272, 281, 281, 290, 290, 300, 300, 302, 302, 315, 315, 318, 318, 332, 332, 334, 334, 342, 342, 346, 346, 359, 359, 360, 360, 395, 395, 405, 405, 438, 438, 447, 447, 457, 457, 484, 484, 496, 496, 509, 509, 520, 520, 543, 543, 591, 591, 593, 593, 744, 744, 765, 765, 784, 784, 785, 785, 805, 805, 822, 822, 842, 842, 842, 842, 877, 877, 882, 882, 895, 895, 902, 902, 927, 927, 929, 929, 1028, 1028, 1033, 1033], "q = (1/2, 1/2, 0)": [45, 45, 48, 48, 55, 55, 57, 57, 66, 66, 76, 76, 82, 82, 84, 84, 87, 87, 98, 98, 106, 106, 112, 112, 115, 115, 118, 118, 128, 128, 130, 130, 150, 150, 152, 152, 158, 158, 169, 169, 177, 177, 180, 180, 197, 197, 201, 201, 210, 210, 224, 224, 235, 235, 245, 245, 247, 247, 260, 260, 262, 262, 263, 263, 282, 282, 284, 284, 289, 289, 303, 303, 304, 304, 320, 320, 327, 327, 336, 336, 340, 340, 353, 353, 367, 367, 372, 372, 392, 392, 410, 410, 437, 437, 449, 449, 457, 457, 484, 484, 502, 502, 508, 508, 534, 534, 540, 540, 574, 574, 588, 588, 737, 737, 743, 743, 788, 788, 795, 795, 804, 804, 824, 824, 839, 839, 842, 842, 874, 874, 882, 882, 894, 894, 901, 901, 920, 920, 943, 943, 1031, 1031, 1040, 1040], "q = (1/2, 0, 1/2)": [47, 47, 52, 52, 53, 53, 66, 66, 68, 68, 73, 73, 75, 75, 86, 86, 92, 92, 100, 100, 103, 103, 112, 112, 113, 113, 117, 117, 126, 126, 129, 129, 141, 141, 156, 156, 158, 158, 167, 167, 173, 173, 181, 181, 194, 194, 204, 204, 208, 208, 215, 215, 219, 219, 244, 244, 250, 250, 258, 258, 263, 263, 275, 275, 287, 287, 292, 292, 303, 303, 310, 310, 315, 315, 321, 321, 326, 326, 332, 332, 342, 342, 342, 342, 353, 353, 371, 371, 390, 390, 408, 408, 440, 440, 449, 449, 456, 456, 484, 484, 499, 499, 511, 511, 522, 522, 526, 526, 592, 592, 600, 600, 746, 746, 758, 758, 781, 781, 790, 790, 807, 807, 828, 828, 842, 842, 848, 848, 870, 870, 877, 877, 889, 889, 911, 911, 923, 923, 925, 925, 1028, 1028, 1033, 1033], "q = (1/2, 1/2, 1/2)": [49, 49, 52, 52, 56, 56, 59, 59, 67, 67, 73, 73, 81, 81, 83, 83, 93, 93, 97, 97, 109, 109, 110, 110, 112, 112, 122, 122, 122, 122, 128, 128, 139, 139, 156, 156, 160, 160, 166, 166, 172, 172, 182, 182, 197, 197, 204, 204, 208, 208, 213, 213, 224, 224, 241, 241, 253, 253, 254, 254, 263, 263, 276, 276, 288, 288, 292, 292, 307, 307, 309, 309, 313, 313, 317, 317, 329, 329, 331, 331, 342, 342, 345, 345, 359, 359, 361, 361, 392, 392, 408, 408, 440, 440, 450, 450, 456, 456, 484, 484, 500, 500, 510, 510, 523, 523, 525, 525, 592, 592, 599, 599, 746, 746, 757, 757, 781, 781, 789, 789, 811, 811, 824, 824, 842, 842, 849, 849, 872, 872, 877, 877, 889, 889, 910, 910, 923, 923, 925, 925, 1031, 1031, 1031, 1031]}, "dispersion_cm-1": {"(ζ, 0, 0)": {"ζ = 0": [0, 0, 0, 47, 47, 50, 53, 62, 62, 65, 66, 70, 80, 82, 83, 84, 89, "…", 945, 1027, 1032, 1044, 1048], "ζ = 1/4*": [27, 33, 39, 46, 50, 53, 57, 61, 64, 68, 69, 74, 75, 83, 85, "…", 946, 1026, 1034, 1041, 1044], "ζ = 1/2": [40, 45, 48, 52, 52, 59, 61, 66, 66, 70, 72, 74, 77, 78, 79, "…", 947, 1025, 1036, 1037, 1043]}, "(0, ζ, 0)": {"ζ = 0": [0, 0, 0, 47, 47, 50, 56, 62, 62, 62, 66, 70, 79, 80, 83, 83, 84, 96, "…", 922, 1032, 1032, 1046, 1048], "ζ = 1/4*": [12, 16, 22, 40, 47, 51, 52, 61, 62, 63, 68, 70, 75, 77, 85, "…", 922, 1032, 1032, 1047, 1048], "ζ = 1/2": [23, 23, 32, 32, 49, 49, 52, 52, 64, 64, 69, 69, 76, 76, 86, 86, 92, 92, 98, 98, 103, 103, 107, 107, 112, 112, 116, 116, 122, 122, "…", 895, 895, 917, 917, 922, 922, 1032, 1032, 1048, 1048]}, "(0, 0, ζ)": {"ζ = 0": [0, 0, 0, 47, 47, 50, 53, 62, 62, 62, 66, 70, 80, 81, 82, 83, 84, 94, "…", 939, 1027, 1032, 1035, 1048], "ζ = 1/4*": [25, 26, 43, 48, 52, 55, 58, 59, 61, 64, 65, 70, 73, 78, 82, "…", 937, 1027, 1030, 1034, 1040], "ζ = 1/2": [34, 34, 46, 46, 51, 51, 61, 61, 67, 67, 74, 74, 77, 77, 83, 83, 85, 85, 93, 93, 104, 104, 109, 109, 111, 111, 113, 113, 121, 121, "…", 902, 902, 925, 925, 931, 931, 1028, 1028, 1033, 1033]}}, "density_of_states": {"bin_width_cm-1": 100, "percent_of_modes": [14, 17, 17, 14, 8, 8, 0, 6, 10, 4, 3]}, "mean_frequency_cm-1": 394, "mean_frequency_by_element_cm-1": {"Ba": 83, "V": 357, "As": 321, "O": 455}, "debye_temperature_of_the_mean_frequency_K": 755, "widest_gap_cm-1": 136, "branch_groups": [{"branches": 88, "range_cm-1": [0, 381], "kinetic_energy_percent": {"O": 57, "As": 20, "Ba": 14}}, {"branches": 4, "range_cm-1": [387, 413], "kinetic_energy_percent": {"O": 76, "As": 13, "V": 11}}, {"branches": 16, "range_cm-1": [436, 558], "kinetic_energy_percent": {"O": 76, "V": 13, "As": 11}}, {"branches": 4, "range_cm-1": [572, 600], "kinetic_energy_percent": {"O": 77, "As": 15}}, {"branches": 16, "range_cm-1": [736, 863], "kinetic_energy_percent": {"O": 88, "As": 11}}, {"branches": 12, "range_cm-1": [869, 948], "kinetic_energy_percent": {"O": 84, "As": 15}}, {"branches": 4, "range_cm-1": [1025, 1048], "kinetic_energy_percent": {"O": 77, "V": 22}}], "zero_point_energy_meV_per_atom": 73.2, "vibrational_free_energy_meV_per_atom": {"50 K": 73, "100 K": 70, "200 K": 59, "298 K": 41, "600 K": -50, "1000 K": -225}, "vibrational_entropy_J_per_K_mol_atoms": {"50 K": 2.3, "100 K": 6.6, "200 K": 14.7, "298 K": 21.3, "600 K": 35.7, "1000 K": 47.6}, "isochoric_heat_capacity_J_per_K_mol_atoms": {"50 K": 4.1, "100 K": 8.7, "200 K": 14.7, "298 K": 18.2, "600 K": 22.5, "1000 K": 24.0}, "isochoric_specific_heat_at_298_K_J_per_g_K": 0.468, "mean_on_site_force_constant_N_per_m": {"Ba": 72, "V": 571, "As": 757, "O": 273}, "rms_displacement_along_one_axis_at_298_K_Å": {"Ba": 0.115, "V": 0.089, "As": 0.086, "O": 0.119}, "rms_displacement_along_one_axis_at_0_K_Å": {"Ba": 0.042, "V": 0.041, "As": 0.037, "O": 0.064}, "rms_displacement_by_axis_at_298_K_Å": {"Ba": {"a": 0.128, "b": 0.114, "c": 0.105}, "V": {"a": 0.091, "b": 0.083, "c": 0.087}, "As": {"a": 0.087, "b": 0.085, "c": 0.082}, "O": {"a": 0.116, "b": 0.117, "c": 0.119}}}, "ground_state": {"method": "r²SCAN+U", "program": "dft", "energy_above_hull_meV_per_atom": 9, "magnetic_order": "antiferromagnetic", "kind_of_order_is_decided_in_this_method": false}, "notes_on_the_results": {"notes": ["The optical frequencies at Γ are without the shift of the longitudinal modes, which takes none above the highest.", "The zone's boundary is listed only where a wave doubles the cell. The softest mode there has 31% of its kinetic energy on Ba, 30% on As, 29% on O and 10% on V. O moves furthest.", "The forces are those of its calculated antiferromagnetic order at 0 K.", "The remaining notes are on the crystal's structure and ground state.", "The crystal lies 9 meV per atom above another structure of this formula, one from Alexandria in space group C2/m.", "The magnetic order is undecided, since the lowest states are too close to rank with confidence.", "The gap depends on the order: in r²SCAN+U and on the same k-points, another state, with a net moment of 0.5 μB per formula unit, has a gap that is 0.13 eV narrower."]}, "run_times": {"this_property": ["r²SCAN+U single point, 328 runs (spin-polarised): from 33 s (48 atoms, 32 k-points) to 4.6 min (96 atoms, 16 k-points) on 16 vCPUs, summing to 9.7 h.", "PBEsol+U single point, 2 runs (48 atoms, spin-polarised): 27 s (18 k-points) and 1.8 min (60 k-points) on 16 vCPUs (AMD EPYC).", "PBEsol+U single point (48 atoms, 18 k-points, spin-polarised): 72 s on 4 vCPUs (AMD EPYC 9R45).", "PBEsol+U search for the lowest filling of the orbitals (48 atoms, 6 k-points, spin-polarised, light settings): 62 s on 4 vCPUs (Intel Xeon 6975P-C).", "PBEsol+U relaxation (48 atoms, 18 k-points, spin-polarised, 9 steps): 4.3 min on 4 vCPUs (Intel Xeon 6975P-C).", "PBEsol+U single point with band energies (48 atoms, 60 k-points, bands at 56 k-points, spin-polarised): 3.0 min on 16 vCPUs (Intel Xeon).", "PBEsol+U single point with band energies (48 atoms, 60 k-points, bands at 32 k-points, spin-polarised): 10 min on 4 vCPUs (Intel Xeon Platinum 8488C).", "PBEsol+U DFPT permittivity and Born charges with their ground state (48 atoms, 24 k-points, 96-point k-mesh for the field's response in a reduced basis, spin-polarised): 8.4 min on 32 vCPUs (AMD EPYC).", "phonopy, phonon spectrum and thermal properties from given force constants (48 atoms): 15 s on 4 vCPUs (AMD EPYC).", "phonopy, phonon density of states from given force constants (48 atoms): 6 s on 4 vCPUs (AMD EPYC).", "phonopy, phonon dispersion from given force constants (48 atoms): 3 s on 4 vCPUs (AMD EPYC).", "Together these used 163 vCPU-hours."]}}